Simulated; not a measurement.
{"formula": "Na2ZnSn2S6", "space_group": "Fdd2", "property": "relaxed structure and ground state", "method": {"name": "OFR2", "program": "VASP 6.6.1", "in_general": "The crystal is relaxed with density functional theory in VASP, a plane-wave PAW code, using OFR2, a meta-GGA functional that takes the density's Laplacian in place of the orbitals' kinetic energy, with spin. DFT starts from a learned potential's guess (PET-MAD or PET-OMat) where that lies near the starting structure, and from the starting structure too where the guess goes far. A few collinear magnetic orders are tried wherever a moment survives, and the relaxation keeps the starting symmetry unless such an order lowers it. All this is at 0 K, for perfectly ordered crystals, without zero-point energy, spin–orbit coupling, a Hubbard U or long-range dispersion forces. VASP gives the energies, forces and stresses, and our own optimiser moves the atoms and the cell, with the stress corrected for the finite cutoff. In our tests 14 of 17 magnets with up to four atoms gave a result, for 4 to 38 core-hours each, and most larger ones hadn't after three hours on 16 CPUs. Its stress missed its energy's slope by enough to move the volumes of elemental H, Mn and Fe by 4 to 5%, and its forces on Zr were noisy by up to 0.08 eV/Å. Two elements that it doesn't take here converged in it to energies that seem too low by over 0.1 eV per atom, and a compound could do the same.", "caveats": ["In our tests this functional took one or more elements, which it isn't run on, to energies that seem too low by over 0.1 eV per atom. A compound could do the same."]}, "values": {"volume_Å3_per_atom": 24.92, "density_g_per_cm3": 3.28, "formation_energy_eV_per_atom": -0.762, "band_gap_eV": 1.88, "least_direct_gap_eV": 1.88, "magnetic_order": "none"}, "structure": {"cell": {"a": 12.97, "b": 23.382, "c": 7.233}, "sites": [["Na", "16b", 0.0793, 0.2005, 0], ["Zn", "8a", 0, 0, 0.237], ["Sn", "16b", 0.1224, 0.111, 0.5118], ["S", "16b", 0.0356, 0.4207, 0.5527], ["S", "16b", 0.0554, 0.3627, 0.0751], ["S", "16b", 0.1039, 0.2643, 0.6707]], "relaxed_in": "OFR2", "starting_structure": "a measured one from the Crystallography Open Database", "before_relaxation": {"space_group": "Fdd2", "cell": {"a": 12.951, "b": 23.58, "c": 7.285}, "sites": [["Na", "16b", 0.0803, 0.2028, 0], ["Zn", "8a", 0, 0, 0.2381], ["Sn", "16b", 0.1234, 0.1115, 0.511], ["S", "16b", 0.0374, 0.4209, 0.5546], ["S", "16b", 0.0545, 0.364, 0.0696], ["S", "16b", 0.1035, 0.266, 0.6728]]}}, "measured": ["Measured at an unlisted temperature: a = 12.951 Å, b = 23.580 Å and c = 7.285 Å (Yohannan and Vidyasagar, Journal of Solid State Chemistry, 2016; COD 1561496). The relaxed volume is 1.4% smaller. In the measured cell, the relaxed fractional coordinates put every atom within 0.06 Å of its measured place."], "notes_on_the_results": {"notes": ["Relaxed Na₂ZnSn₂S₆: space group Fdd2, 22 atoms in the primitive cell, 24.92 Å³ per atom, 3.28 g/cm³", "Neighbours: Na has 5 S at 2.80 to 3.22 Å [2 more S at 3.83 to 3.84 Å]. Zn has 4 S (2 at 2.33 and 2 at 2.34 Å) [ZnS₄ tetrahedron]. Sn has 4 S (2 at 2.38, 1 at 2.43 and 1 at 2.45 Å) [SnS₄ tetrahedron, angles 101 to 117°]. S1 has 1 Zn at 2.33 Å, 1 Sn at 2.38 Å (Zn–S–Sn 102°) and 2 Na at 2.89 and 3.22 Å. S2 has 2 Sn at 2.43 and 2.45 Å (101° apart) and 1 Na at 2.84 Å. S3 has 1 Zn at 2.34 Å, 1 Sn at 2.38 Å (Zn–S–Sn 101°) and 2 Na at 2.80 and 2.83 Å. The shortest Na–Sn distance is 3.59 Å, Zn–Sn 3.63 Å and Sn–Sn 3.77 Å.", "Formation energy: −0.762 eV per atom, from bcc Na (space group Im-3m), hcp Zn (space group P6_3/mmc), grey Sn (space group Fd-3m) and orthorhombic S₈ (space group Fddd).", "Magnetism: no moments survive from a start with parallel spins.", "Band gap (OFR2): 1.88 eV, direct, at Γ."]}, "run_times": {"this_calculation": ["VASP, OFR2 single point, 2 runs (22 atoms): 7.4 min (12 k-points, spin-polarised, light settings) and 7.7 min (48 k-points) on 16 vCPUs (AMD EPYC).", "The learned potential PET-OMat, finite-difference Hessian to precondition DFT's relaxation (22 atoms): 12 s on 4 vCPUs (AMD EPYC).", "VASP, OFR2 relaxation (22 atoms, 12 k-points, 3 steps): 17 min on 16 vCPUs (AMD EPYC).", "VASP, OFR2 single point with band energies (22 atoms, 20 k-points, bands at 42 k-points): 23 min on 16 vCPUs (AMD EPYC).", "Together these used 15 vCPU-hours."]}}